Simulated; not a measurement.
{"formula": "K2SrBe2F8", "space_group": "R-3m", "property": "electronic permittivity and Born charges", "method": {"name": "HSE06 perturbation theory, with the ions held, on the structure from r²SCAN", "program": "dft", "known_error": "In our tests of HSE06 on 19 crystals without moments, the electronic permittivity was typically 2% from the measured one, and at worst 35% too low."}, "notes": ["The indices and the reflectance, at normal incidence, hold well below the gap and above the vibrations, and the polarisability is by Clausius and Mossotti's relation. A single permittivity is a mean over directions, and the single index and the reflectance follow from the mean electronic permittivity. The principal indices are listed lowest first, and the birefringence is their spread.", "Tensors have x along a and y in the plane of a and b, and a Born tensor is that of the atom at its site's listed position, with a row for each direction of the field. An element's sites are numbered in the structure's order.", "The remaining notes are on the crystal's structure and ground state.", "The gap of a halide in r²SCAN is typically 25 to 35% too narrow, by our tests."], "caution": "Some of these results are doubtful; see the notes after them.", "structure": {"cell": {"a": 5.368, "c": 20.433}, "sites": [["K", "6c", 0, 0, 0.2016], ["Sr", "3a", 0, 0, 0], ["Be", "6c", 0, 0, 0.4024], ["F", "6c", 0, 0, 0.327], ["F", "18h", 0.1576, 0.8424, 0.573]], "relaxed_in": "r²SCAN", "starting_structure": "a calculated one from the Materials Project"}, "values": {"electronic_permittivity": 1.98, "refractive_index": 1.41, "principal_refractive_indices": [1.407, 1.407, 1.413], "birefringence": 0.006, "reflectance_below_the_gap": 0.029, "electronic_polarisability_Å3_per_formula_unit": 10.0, "electronic_permittivity_tensor": [[1.98, 0, 0], [0, 1.98, 0], [0, 0, 2.0]], "born_charges_e": [{"site": "K", "mean": 1.2, "tensor": [[1.16, 0, 0], [0, 1.16, 0], [0, 0, 1.28]]}, {"site": "Sr", "mean": 2.42, "tensor": [[2.36, 0, 0], [0, 2.36, 0], [0, 0, 2.53]]}, {"site": "Be", "mean": 1.76, "tensor": [[1.82, 0, 0], [0, 1.82, 0], [0, 0, 1.66]]}, {"site": "F1", "mean": -1.03, "tensor": [[-0.91, 0, 0], [0, -0.91, 0], [0, 0, -1.26]]}, {"site": "F2", "mean": -1.05, "tensor": [[-1.18, 0.18, 0.04], [0.18, -0.97, -0.02], [0.04, -0.02, -0.98]]}]}, "ground_state": {"method": "r²SCAN", "program": "dft", "energy_above_hull_meV_per_atom": 0, "magnetic_order": "none"}, "notes_on_the_results": {"notes": ["The structure's stability wasn't tested in HSE06. In r²SCAN a vibration at Γ is imaginary, at 65i cm⁻¹."]}, "run_times": {"this_property": ["HSE06 single point (13 atoms, 16 k-points): 6 s on 16 vCPUs (Intel Xeon).", "HSE06 DFPT permittivity and Born charges with their ground state (13 atoms, 16 k-points, further k-points of its own for the field's response): 35 s on 16 vCPUs (Intel Xeon).", "Together these used 11 vCPU-minutes."]}}